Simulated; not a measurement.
{"formula": "Cs2RbGe2Br7", "space_group": "C2/m", "property": "point defect", "of": {"defect": "Ba on Cs's site"}, "method": {"name": "r²SCAN+rVV10 supercell at one k-point, searched from several starting structures in PBEsol, corrected for its size, and set against HSE06's band edges", "program": "VASP 6.6.1, with our DFT code for the band edges and the permittivity, and pydefect 0.10.1 for the correction"}, "notes": ["Charges from +1 to −1 were calculated, in a supercell of 48 atoms whose images lie 11.0 Å apart. There, at one mean-value k-point, away from Γ, VASP relaxed twelve defect structures with PBEsol, and then, with r²SCAN+rVV10, the best at each charge that the defect held. A relaxation stops, often at its first step in the second functional, once it is predicted to gain under 4 meV more in the first or 8 meV in the second, and that gain is counted. One that runs out of steps may have up to 50 meV left. The size correction (after Kumagai and Oba) uses a static permittivity of 19 to 29 by axis.", "Only the nearest neighbours are listed, so longer bonds may be left out.", "The remaining notes are on the crystal's structure and ground state.", "The gap of a halide in r²SCAN+rVV10 is typically 25 to 35% too narrow, by our tests."], "caution": "Some of these results are doubtful; see the notes after them.", "structure": {"cell": {"a": 7.816, "b": 7.761, "c": 14.751, "beta": 104.49}, "sites": [["Cs", "4i", 0.179, 0, 0.3608], ["Rb", "2a", 0, 0, 0], ["Ge", "4i", 0.388, 0, 0.8049], ["Br", "2b", 0, 0.5, 0], ["Br", "4i", 0.3012, 0, 0.611], ["Br", "8j", 0.1673, 0.2425, 0.8144]], "relaxed_in": "r²SCAN+rVV10", "starting_structure": "a calculated one from the Alexandria database"}, "values": {"host_band_gap_eV": 1.77, "stable_charges": [1, 0], "further_charges_may_be_stable": true, "transition_levels": [{"charges": "+1/0", "above_valence_band_eV": 1.43, "below_conduction_band_eV": 0.34, "kind": "electron localised at the defect"}], "formation_energy_with_fermi_level_at_valence_band_top_eV": {"+1": 0.45, "0": 1.88}, "formation_energy_with_fermi_level_in_mid_gap_eV": 1.33, "growth_for_these_energies": {"chemical_potentials_from_elements_at_0_K_eV": {"Ba": -5.61, "Cs": -3.08}, "in_equilibrium_with": ["the phases into which the crystal would decompose, in its place", "elemental Ge", "solid CsGeBr₃ from the Materials Project", "solid CsBr from the Materials Project", "solid CsBa₂Br₅ from the Materials Project"]}, "unpaired_electrons": {"+1": 0, "0": 1}, "capture_of_a_carrier": {"charge_before": 0, "captures": "hole", "zero_phonon_line_eV": 1.43, "relaxation_energy_eV": 1.49, "mean_phonon_energy_meV": 8, "huang_rhys_factor": 189.3, "classical_barrier_to_nonradiative_capture_eV": 0.0, "emission_peak_if_radiative_eV": null, "emission_width_at_300_K_eV": null}}, "ground_state": {"method": "r²SCAN+rVV10", "program": "our DFT code", "energy_above_hull_meV_per_atom": 22, "magnetic_order": "none"}, "notes_on_the_results": {"notes": ["Aligned by the mean electrostatic potential, HSE06's valence-band top lies 0.18 eV below r²SCAN+rVV10's, and its conduction-band bottom 0.19 eV above r²SCAN+rVV10's, whose gap is 1.40 eV with the supercell's settings. Unless it is said below, a deep level stays put while those edges move, so its depth changes by that edge's shift.", "At the level (+1/0) the electron is localised on a single Ge (one with 6 Br neighbours). Its energy is taken from the orbital that it fills, in the distorted cell with that orbital empty, since r²SCAN would spread it out, and moves with the conduction-band bottom from r²SCAN to HSE06. It isn't known whether the defect can turn negative, since no starting structure put a second electron into the first one's distortion.", "At a charge of +1, it has 9 Br at 3.36 to 3.67 Å, where Cs had 9 Br at 3.57 to 3.98 Å. At a charge of 0 the defect has the localised electron. 63% of its orbital is on one Ge, with 6% on one Br nearby. The Ge's 6 bonds to Br, of 2.59 to 2.90 Å, change by between −0.04 and +0.90 Å. The Ge moves 0.99 Å relative to those neighbours. Another bond of 2.66 Å, between one Br and one Ge, shortens by 0.17 Å.", "By these energies the crystal can't form from Br₂ at 1000 K and 1 bar (−1.08 eV for Br), so, of the growths that its competing phases allow, the one that needs the least of that gas is taken, whether or not it is the best. These energies put the crystal 23 meV per atom above its competing phases of other formulas, which is within the functional's error, so it is taken as level with them, which narrows the chemical potentials' range or fixes them.", "At a charge of 0 the defect can capture a hole from the valence-band top, which frees 1.43 eV. The atoms then move, by 14.9 amu^½ Å in mass-weighted distance, and give 1.49 eV to phonons, which is more than that, so it gives off no light. Of that relaxation, 0.27 eV is the correction for the cell's size, mostly for the ions' polarisation beyond it. The motion and its forces are only those within the cell. By the forces that set off that motion, the phonons' mean energy is 8 meV, and so the Huang–Rhys factor is 189. The two states' parabolas cross 0.00 eV up, which is the classical barrier to capture without light. Any error in HSE06's gap passes into these energies. Stiff modes rule the phonons' mean energy, so the Huang–Rhys factor is a lower bound. In our tests in GaN, this method's emission peaks were 0.15 to 0.9 eV too low.", "At a charge of −1 the extra electrons spread widely from each of the search's usual starting structures that settled in PBEsol, whose conduction band lies too low. So four distorted starting structures were relaxed again at a k-point where that band lies 0.74 eV higher. None gave a settled structure with those electrons localised in the gap. A DX centre isn't ruled out."], "on_the_method": {"known_error": "Twenty donors' levels were 0.15 eV from measured ones on average, but the seven deeper than 0.1 eV were 0.4 off and the worst 1.4; formation energies were 0.5 eV off for Schottky and Frenkel pairs, nearly all in halides, and a like calculation of neutral oxygen vacancies was 0.8 eV off."}}, "run_times": {"this_property": ["Our DFT code, r²SCAN single point, 2 runs (12 atoms): 13 s (24 k-points) and 27 s (96 k-points) on 4 vCPUs (Intel Xeon).", "Our DFT code, r²SCAN single point with band energies (12 atoms, 24 k-points, bands at 78 k-points): 15 s on 16 vCPUs (Intel Xeon).", "Our DFT code, r²SCAN single point with band energies, 3 runs (12 atoms): from 19 s (48 k-points, bands at 4 k-points) to 24 s (24 k-points, bands at 30 k-points) on 4 vCPUs (Intel Xeon), summing to 66 s.", "Our DFT code, HSE06 single point (12 atoms, 48 k-points): 2.2 min on 32 vCPUs (Intel Xeon).", "Our DFT code, r²SCAN DFPT Γ-point phonons, permittivity and Born charges with their ground state (12 atoms, 72 k-points, 432-point k-mesh for the density and further k-points of its own for the field's response): 6.2 min on 16 vCPUs (Intel Xeon).", "Our DFT code, r²SCAN DFPT Γ-point phonons with their ground state (12 atoms, 243 k-points): 2.9 min on 16 vCPUs (Intel Xeon).", "pydefect, finite-size charge corrections, 15 runs: 2 to 4 s each on 4 vCPUs (AMD EPYC), summing to 34 s.", "Its runs, timed or not, include those on the perfect crystal, and any on an element, but not those behind its hull of competing phases."]}}